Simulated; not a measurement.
{"formula": "CdSeO3", "space_group": "P2_1/c", "property": "Bader charges", "method": {"name": "r²SCAN, with Bader's analysis of the density", "program": "our DFT code", "known_error": "In our tests on over 100 crystals, our DFT code's and VASP's mean charges of an element differed by 0.01 e in the median, and by about 0.3 e at most, in perchlorates, where our DFT code's match a calculation with all the electrons."}, "notes": ["A Bader charge is not an oxidation state: in a salt it's usually smaller, and in an alloy it also counts how the atoms share the space.", "Our own script averages the atoms' charges, and gives any maximum of the density on a bond between two like atoms of a non-metal or metalloid to those atoms.", "The remaining notes are on the crystal's structure and ground state.", "The gap in r²SCAN is typically 20 to 30% too narrow, by our tests."], "structure": {"cell": {"a": 5.741, "b": 12.961, "c": 8.667, "beta": 101.62}, "sites": [["Cd", "4e", 0.1186, 0.2453, 0.1512], ["Cd", "4e", 0.3162, 0.5768, 0.1102], ["Se", "4e", 0.0823, 0.5245, 0.7333], ["Se", "4e", 0.475, 0.6698, 0.515], ["O", "4e", 0.04, 0.5956, 0.2729], ["O", "4e", 0.0964, 0.0784, 0.6522], ["O", "4e", 0.2619, 0.7361, 0.9924], ["O", "4e", 0.2697, 0.2373, 0.9168], ["O", "4e", 0.3412, 0.5182, 0.867], ["O", "4e", 0.4668, 0.1529, 0.1683]], "relaxed_in": "r²SCAN", "starting_structure": "a measured one from the Crystallography Open Database"}, "values": {"mean_charges_e": {"Cd": 1.42, "Se": 2.03, "O": -1.15}, "mean_basin_volumes_Å3": {"Cd": 15.4, "Se": 18.0, "O": 15.2}}, "ground_state": {"method": "r²SCAN", "program": "our DFT code", "energy_above_hull_meV_per_atom": 0, "magnetic_order": "none"}, "run_times": {"this_property": ["Our DFT code, r²SCAN single point with Bader charges (40 atoms, 72 k-points): 24 s on 16 vCPUs (AMD EPYC)."]}}